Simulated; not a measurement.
{"formula": "La4NiAl3O12", "space_group": "I4/mmm", "property": "a calculation that gave no result", "of": {"calculation": "magnetocrystalline anisotropy", "settings": {"functional": "r2SCAN", "self-consistent": false}}, "method": {"name": "magnetocrystalline anisotropy, for the crystal as relaxed in r²SCAN+U (U = 2.4 eV on Ni)", "program": "dft"}, "notes": ["The remaining notes are on the crystal's structure and ground state.", "In our tests on oxides, the gap in r²SCAN with a U missed measured ones by 0.5 eV on average, and was about as often too wide as too narrow.", "r²SCAN+U can choose the wrong magnetic order, or give one to a crystal that really has none.", "With a U, an order of the d orbitals can distort a crystal far more than it really does."], "caution": "The crystal's structure or ground state is in some doubt; see the notes after the results.", "structure": {"cell": {"a": 7.637, "c": 7.517}, "sites": [["La", "8f", 0.25, 0.25, 0.25], ["Ni", "2a", 0, 0, 0], ["Al", "2b", 0, 0, 0.5], ["Al", "4c", 0, 0.5, 0], ["O", "4d", 0, 0.5, 0.25], ["O", "4e", 0, 0, 0.2464], ["O", "8i", 0.2571, 0, 0], ["O", "8j", 0.253, 0.5, 0]], "relaxed_in": "r²SCAN+U (U = 2.4 eV on Ni)", "starting_structure": "a calculated one from the Alexandria database"}, "ground_state": {"method": "r²SCAN+U", "program": "dft", "energy_above_hull_meV_per_atom": 34, "magnetic_order": "antiferromagnetic", "kind_of_order_is_decided_in_this_method": false}, "notes_on_the_results": {"notes": ["The anisotropy is not settled, since the spins' response to spin–orbit coupling could not be solved in second variation. Self-consistent runs, which don't need that response, weren't made.", "The remaining notes are on the crystal's structure and ground state.", "The crystal's relaxation began in space group Im-3m with 20 atoms in the primitive cell, and didn't keep that symmetry.", "The magnetic order is undecided, since the lowest states are too close to rank with confidence."]}, "run_times": {"this_calculation": ["r²SCAN single point with force-theorem magnetic anisotropy, stopped by an error (40 atoms, 36 k-points, spin-polarised): 55 s on 16 vCPUs (AMD EPYC).", "r²SCAN single point (40 atoms, 36 k-points, spin-polarised): 19 s on 16 vCPUs (AMD EPYC).", "pymatgen, Ewald sums of magnetic dipoles: 1 s on 4 vCPUs (AMD EPYC).", "Together these used 20 vCPU-minutes."]}}